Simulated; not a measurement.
{"formula": "Ag2Ga2Se3S", "space_group": "C2", "property": "self-trapping of a carrier as a small polaron", "of": {"carrier": "hole"}, "method": {"name": "r²SCAN supercell at one k-point, searched from several distortions in PBEsol, with the carrier's self-interaction avoided by taking its energy from an orbital of the distorted, neutral cell and its forces from a run with a twentieth of it", "program": "VASP 6.6.1, with our DFT code for the permittivities", "known_error": "In 34 cases in oxides and halides, of which only three were free holes, it agreed with measurement on whether a carrier traps itself."}, "notes": ["A starting distortion around a single atom was calculated for Se, Ag and S, and for no other element.", "Only a few of the crystal's bonds and sites were distorted, so a trap elsewhere isn't ruled out.", "The remaining notes are on the crystal's structure and ground state.", "r²SCAN puts Cu's and Ag's filled d levels too high, so such a compound's gap is typically 0.6 to 1.1 eV too narrow, and can close."], "values": {"trapping_energy_eV": 0.0}, "structure": {"cell": {"a": 12.29, "b": 6.011, "c": 5.883, "beta": 118.43}, "sites": [["Ag", "4c", 0.1139, 0, 0.8276], ["Ga", "4c", 0.1246, 0.4961, 0.3764], ["Se", "2a", 0, 0.7206, 0], ["Se", "4c", 0.2429, 0.2359, 0.2699], ["S", "2b", 0, 0.3002, 0.5]], "relaxed_in": "r²SCAN", "starting_structure": "a calculated one from the Materials Project"}, "ground_state": {"method": "r²SCAN", "program": "our DFT code", "energy_above_hull_meV_per_atom": 2, "magnetic_order": "none"}, "notes_on_the_results": {"notes": ["The supercell has 48 atoms, and its images lie 10.9 Å apart. In that cell, at one mean-value k-point, away from Γ, VASP relaxed six starting distortions with PBEsol, in which none bound the hole, and then the likeliest of them with r²SCAN. In r²SCAN, at that k-point, the undistorted cell's highest filled orbital is 48% on Se, 37% on Ag and 10% on S, counting only what lies within spheres about the atoms.", "No self-trapped hole was found. From the likeliest starting structure it spread too far to count as localised in both functionals, even when the forces that it exerts on the atoms were artificially increased. So the trapping energy is given as 0. A large polaron, wider than the cell, isn't ruled out."]}, "run_times": {"this_property": ["Our DFT code, r²SCAN single point (8 atoms, 60 k-points): 11 s on 4 vCPUs (AMD EPYC).", "Our DFT code, r²SCAN DFPT Γ-point phonons, permittivity and Born charges with their ground state (8 atoms, 135 k-points, 594-point k-mesh for the density and further k-points of its own for the field's response): 5.2 min on 16 vCPUs (AMD EPYC).", "pydefect, finite-size charge corrections, 2 runs: 2 s each on 4 vCPUs (AMD EPYC)."]}}